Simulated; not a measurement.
{"formula": "BaIn2P2", "space_group": "P2_1/m", "property": "Seebeck coefficient against doping and temperature", "of": {"carriers": "holes"}, "method": {"name": "Boltzmann equation at a constant relaxation time, on r²SCAN's bands with spin–orbit coupling and without rVV10", "program": "The DFT code and BoltzTraP2 26.3.1", "known_error": "In our tests on 18 doped crystals with gaps under 1 eV in r²SCAN, it missed 76 measured coefficients by 24 μV/K in the median, and nine in ten by under 100. Our checks add no k-points between the lines that a note describes, so a value can occasionally be off by several times what they show, above all where many bands cross near an edge, as in a supercell."}, "notes": ["Each mass is that of one parabolic band with as many holes and the same conductivity or Seebeck coefficient. Those are of the holes alone, and count the undoped crystal's own among them.", "The values without an axis are for grains of all orientations side by side. In so low a symmetry the axes are the conductivity's principal ones, which are found anew at each doping and temperature.", "While one sign of carrier conducts, the coefficient depends on how the relaxation time changes with energy, and not on its length. The second set of values has scattering in proportion to the density of states, which in doped crystals missed measurements by more, nearly always falling short, and sometimes had the wrong sign.", "Doping only moves the Fermi level in the static crystal's bands, which is crude at 10²¹ per cm³. Phonon drag and polarons are left out, and whether the crystal can be so doped or so heated isn't calculated."], "caution": "Some of these results are doubtful; see the notes after them.", "values": {"net_doping_per_cm3": [1e+18, 1e+19, 1e+20, 1e+21], "seebeck_coefficient_microvolt_per_K": {"300 K": [474, 279, 113, 25], "600 K": [563, 374, 189, 49], "900 K": [105, 408, 234, 71]}, "seebeck_coefficient_with_scattering_by_density_of_states_microvolt_per_K": {"300 K": [433, 239, 75, -3], "600 K": [500, 319, 135, 5], "900 K": [-142, 328, 176, 20]}, "seebeck_coefficient_by_axis_microvolt_per_K": {"best conducting": {"300 K": [470, 276, 117, 20], "600 K": [571, 378, 194, 41], "900 K": [-149, 423, 236, 61]}, "second": {"300 K": [480, 284, 112, 32], "600 K": [554, 373, 186, 61], "900 K": [375, 387, 237, 88]}, "third": {"300 K": [474, 279, 104, 29], "600 K": [560, 364, 176, 45], "900 K": [469, 410, 222, 63]}}, "conductivity_over_relaxation_time_1e18_per_ohm_m_s": {"300 K": [0.041, 0.41, 3.9, 29], "600 K": [0.039, 0.38, 3.7, 28], "900 K": [0.09, 0.36, 3.4, 25]}, "conductivity_over_relaxation_time_by_axis_1e18_per_ohm_m_s": {"best conducting": {"300 K": [0.06, 0.59, 5.5, 45], "600 K": [0.056, 0.56, 5.5, 42], "900 K": [0.14, 0.53, 5.1, 37]}, "second": {"300 K": [0.042, 0.42, 4.1, 30], "600 K": [0.04, 0.4, 3.9, 29], "900 K": [0.097, 0.38, 3.6, 28]}, "third": {"300 K": [0.022, 0.22, 2.0, 13], "600 K": [0.02, 0.2, 1.8, 12], "900 K": [0.029, 0.17, 1.6, 11]}}, "undoped_seebeck_coefficient_microvolt_per_K": {"600 K": -257, "900 K": -161}, "undoped_seebeck_coefficient_with_scattering_by_density_of_states_microvolt_per_K": {"600 K": -462, "900 K": -319}, "undoped_seebeck_coefficient_by_axis_microvolt_per_K": {"best conducting": {"600 K": -493, "900 K": -356}, "second": {"600 K": 34, "900 K": 159}, "third": {"600 K": 610, "900 K": 414}}, "undoped_conductivity_over_relaxation_time_1e18_per_ohm_m_s": {"600 K": 0.0056, "900 K": 0.094}, "undoped_conductivity_over_relaxation_time_by_axis_1e18_per_ohm_m_s": {"best conducting": {"600 K": 0.011, "900 K": 0.18}, "second": {"600 K": 0.0051, "900 K": 0.078}, "third": {"600 K": 0.0012, "900 K": 0.019}}, "undoped_carriers_of_each_sign_per_cm3": {"600 K": 4.6e+16, "900 K": 8.8e+17}, "fermi_level_below_the_valence_band_top_eV": {"300 K": [-0.08, -0.02, 0.08, 0.34], "600 K": [-0.22, -0.09, 0.05, 0.32], "900 K": [-0.34, -0.19, 0.0, 0.3]}, "conductivity_mass_in_electron_masses": {"300 K": [0.68, 0.69, 0.73, 0.96], "600 K": [0.73, 0.73, 0.75, 1.0], "900 K": [0.8, 0.8, 0.82, 1.1]}, "seebeck_mass_in_electron_masses": {"300 K": [0.86, 0.86, 0.9, 0.85], "600 K": [0.91, 0.91, 0.94, 0.82], "900 K": [0.92, 0.92, 0.93, 0.81]}, "highest_power_factor_over_relaxation_time_1e10_W_per_m_K2_s": {"300 K": 5.1, "600 K": 14, "900 K": 22}, "doping_at_that_power_factor_per_cm3": {"300 K": 3e+20, "600 K": 2e+20, "900 K": 3e+20}, "seebeck_coefficient_at_that_power_factor_microvolt_per_K": {"300 K": 72, "600 K": 136, "900 K": 161}, "with_a_coefficient_of_at_least_100_microvolt_per_K": {"highest_power_factor_over_relaxation_time_1e10_W_per_m_K2_s": {"300 K": 4.9}, "doping_at_that_power_factor_per_cm3": {"300 K": 1e+20}, "seebeck_coefficient_at_that_power_factor_microvolt_per_K": {"300 K": 107}}, "gap_of_these_bands_eV": 0.71}, "structure": {"cell": {"a": 10.015, "b": 4.187, "c": 13.033, "beta": 95.31}, "sites": [["Ba", "2e", 0.0525, 0.25, 0.344], ["Ba", "2e", 0.66, 0.25, 0.9106], ["In", "2e", 0.0525, 0.25, 0.9041], ["In", "2e", 0.2724, 0.25, 0.7828], ["In", "2e", 0.4541, 0.25, 0.3365], ["In", "2e", 0.6872, 0.25, 0.467], ["P", "2e", 0.1079, 0.25, 0.1053], ["P", "2e", 0.1755, 0.25, 0.5888], ["P", "2e", 0.5773, 0.25, 0.1629], ["P", "2e", 0.7036, 0.25, 0.6669]], "relaxed_in": "r²SCAN+rVV10", "starting_structure": "a measured one from the Crystallography Open Database"}, "ground_state": {"method": "r²SCAN+rVV10", "program": "dft", "energy_above_hull_meV_per_atom": 0, "magnetic_order": "none"}, "notes_on_the_results": {"notes": ["The undoped crystal's own electrons and holes change the coefficient by 10 μV/K or more up to 10¹⁹ per cm³ at 900 K, and the second set's often at heavier doping and lower temperature too. Those values hang on the gap, and on giving electrons and holes the same relaxation time. r²SCAN usually makes a gap too narrow. HSE06 gives these bands a gap of 0.96 eV.", "The bands have a gap of 0.71 eV, against a gap of 0.71 eV without spin–orbit coupling.", "The sums count the calculated bands' states within 1.2 eV of the band edges, with BoltzTraP2's limit on the Fermi function's argument (fd._FD_XMAX) set to 60. For the second set, our script finds the mean squared velocity at each energy in bins of 0.005 meV, on up to eight randomly shifted k-meshes.", "BoltzTraP2 interpolated the bands from 894 k-points that symmetry leaves distinct, and misses further points near the edges by about 1 meV. The crystal's lattice planes lie up to 13.0 Å apart, so each k-point near a band edge was put on a line of 16 across the zone, at right angles to those planes. As a check, the sums were repeated with lines of half as many, and with a Fourier series that is smoother from one line to the next, each time with other random shifts. That changes the given tables of Seebeck coefficients and conductivities by 2% or less, with a coefficient's size taken as at least 86 μV/K and at most 500.", "The undoped values hang on the gap, and the coefficient above all on the assumption that electrons and holes have the same relaxation time. At 600 K they hold only for a perfect crystal, since a real one's defects can outnumber so few carriers. At 300 K so few carriers cross the gap that they aren't given.", "The highest power factor is sought among the dopings of 10¹⁷ to 10²¹ per cm³ that give the coefficient the carriers' own sign, and leave the Fermi level within 0.5 eV of the gap. At 300 K its coefficient is under 100 μV/K in size, so the carriers' own conduction of heat would leave a poor thermoelectric.", "The remaining notes are on the crystal's structure and ground state.", "Learned potentials relaxed some other structures of this formula and put them higher, and DFT didn't calculate them, so one may still be lower.", "At its size, the gap in r²SCAN+rVV10 is typically 20 to 40% too narrow, by our tests, and can be under half the real one."]}, "run_times": {"this_property": ["r²SCAN single point (20 atoms, 20 k-points): 11 s on 4 vCPUs (AMD EPYC).", "r²SCAN single point (20 atoms, 72 k-points): 12 s on 16 vCPUs (AMD EPYC).", "r²SCAN single point with band energies, 3 runs (20 atoms, 48 k-points): from 9 s (bands at 17 k-points) to 27 s (bands at 99 k-points) on 16 vCPUs (AMD EPYC), summing to 45 s.", "r²SCAN+SOC single point with band energies, 4 runs (20 atoms, 36 k-points): from 40 s (bands at 25 k-points) to 2.1 min (bands at 138 k-points) on 16 vCPUs (AMD EPYC), summing to 6.0 min.", "r²SCAN+SOC single point with band energies, 3 runs (20 atoms, 36 k-points): from 2.9 min (bands at 182 k-points) to 6.3 min (bands at 181 k-points) on 16 vCPUs (Intel Xeon), summing to 12 min.", "BoltzTraP2, band interpolation and Boltzmann transport, 3 runs (20 atoms, 15 bands): from 17 s (534 irreducible k-points) to 25 s (894 irreducible k-points) on 4 vCPUs (AMD EPYC), summing to 60 s.", "Together these used 5.3 vCPU-hours."]}}